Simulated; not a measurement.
{"formula": "LiMgAlF6", "space_group": "P321", "property": "phonon spectrum", "method": {"name": "harmonic phonons by finite displacements in r²SCAN", "program": "The DFT code for the forces and phonopy 4.13 for the interpolation, with our own scripts for the force constants and sums", "known_error": "In our tests of r²SCAN on insulators without moments, the highest optical frequency at Γ, without any longitudinal shift, was typically 1.3% from the measured one (91 crystals) and the entropy at 298 K 1.2% (62), with nine in ten within about 6 and 4%, but one soft polar mode was 30% too low."}, "notes": ["The force constants are from frozen waves at 4 distinct wavevectors, on a superlattice that is at least 9 Å across.", "The LO–TO splitting is from Born charges and ε∞ found by perturbation theory with r²SCAN.", "The optical frequencies at Γ are without the shift of the longitudinal modes.", "On a superlattice under 10 Å across the displacements may be off by 5% or more, since it has few of the long waves on which they rest.", "The sums over the modes are given whether or not the crystal survives to each temperature, and leave out anharmonicity and thermal expansion.", "An instability between the calculated wavevectors could be missed, as could a weak one to a uniform strain.", "The Debye temperature is that of a Debye spectrum with the same mean frequency, and can lie far from the usual one, which rests on the sound waves.", "The dispersion's lines are in the reciprocal axes of the conventional cell, and run from Γ up to the wave that doubles the primitive cell. A point with * is interpolated, which is least sure for the lowest branches, and can make a real mode imaginary. At ζ = 0 the longitudinal modes have their shift for that direction. On a superlattice under 10 Å across, a low mode with * can be off by half or more, as one was in our test of HfVGe.", "The remaining notes are on the crystal's structure and ground state.", "The gap of a halide in r²SCAN is typically 25 to 35% too narrow, by our tests."], "structure": {"cell": {"a": 8.298, "c": 4.508}, "sites": [["Li", "3e", 0.298, 0, 0], ["Mg", "3f", 0.6404, 0, 0.5], ["Al", "1b", 0, 0, 0.5], ["Al", "2d", "1/3", "2/3", 0.0048], ["F", "6g", 0.0959, 0.8862, 0.2801], ["F", "6g", 0.1268, 0.5516, 0.2332], ["F", "6g", 0.2189, 0.7595, 0.7784]], "relaxed_in": "r²SCAN", "starting_structure": "a calculated one from the Materials Project"}, "values": {"has_imaginary_modes": false, "highest_frequency_cm-1": 724, "optical_frequencies_at_gamma_cm-1": [126, 128, 151, 151, 161, 161, 170, 171, 171, 175, 175, 188, 195, 195, 204, 230, 253, 254, 254, 262, 262, 278, 278, 287, 287, 301, 304, 304, 305, 310, 310, 318, 324, 324, 324, 336, 336, 352, 352, 352, 358, 358, 360, 365, 368, 368, 371, 371, 381, 381, 392, 415, 415, 424, 424, 425, 440, 444, 444, 464, 466, 466, 496, 496, 503, 503, 562, 565, 575, 591, 591, 596, 604, 611, 658, 658, 679, 679], "highest_longitudinal_frequency_at_gamma_cm-1": 724, "frequencies_at_zone_boundary_cm-1": {"M": [86, 90, 92, 97, 122, 124, 147, 148, 148, 169, 171, 174, 178, 190, 198, 209, 210, 216, 238, 245, 255, 260, 264, 268, 271, 272, 275, 278, 285, 295, 299, 302, 310, 311, 314, 320, 323, 329, 330, 335, 337, 343, 349, 354, 360, 361, 363, 370, 377, 380, 388, 396, 404, 406, 411, 418, 424, 432, 435, 439, 456, 458, 471, 482, 493, 494, 502, 503, 512, 573, 574, 580, 586, 593, 602, 606, 615, 618, 700, 706, 715], "L": [123, 131, 131, 137, 146, 153, 156, 159, 164, 170, 172, 179, 181, 187, 189, 190, 203, 214, 220, 221, 231, 231, 244, 246, 253, 257, 268, 279, 289, 289, 293, 294, 307, 308, 313, 323, 326, 327, 328, 333, 335, 344, 348, 352, 360, 363, 366, 373, 380, 386, 387, 406, 415, 419, 420, 424, 433, 438, 439, 446, 448, 449, 457, 485, 490, 492, 508, 508, 514, 575, 583, 592, 593, 600, 609, 614, 620, 629, 632, 653, 675], "A": [124, 124, 136, 136, 139, 154, 157, 157, 159, 168, 168, 174, 187, 187, 202, 202, 210, 212, 212, 214, 219, 219, 247, 247, 255, 268, 271, 283, 283, 298, 298, 298, 304, 309, 309, 319, 326, 326, 328, 331, 331, 345, 346, 346, 356, 357, 357, 388, 388, 394, 406, 406, 410, 410, 428, 428, 437, 443, 444, 444, 451, 460, 460, 467, 467, 490, 490, 514, 514, 572, 581, 584, 598, 598, 599, 622, 622, 630, 630, 655, 695]}, "dispersion_cm-1": {"(ζ, 0, 0)": {"ζ = 0": [0, 0, 0, 126, 128, 151, 151, 161, 162, 170, 171, 171, 175, 175, 188, 195, 197, 204, 230, 253, 254, 254, 262, 266, 278, 281, 287, 287, 301, 304, 305, 307, 310, 313, 318, 324, 324, 325, 336, 341, 352, 352, 358, 358, 360, 365, 368, 368, 371, 371, 380, 381, 392, 411, 415, 419, 424, 424, 425, 440, 444, 450, 464, 466, 490, 496, 496, 503, 514, 562, 565, 575, 591, 596, 604, 611, 657, 658, 679, 679, 723], "ζ = 1/4*": [46, 48, 80, 119, 125, 133, 138, 150, 158, 166, 169, 175, 185, 191, 194, 201, 206, 212, 232, 246, 255, 261, 264, 265, 270, 274, 280, 283, 295, 297, 303, 309, 310, 314, 315, 320, 324, 331, 334, 342, 344, 346, 352, 355, 356, 362, 367, 368, 374, 377, 386, 390, 394, 407, 414, 417, 425, 432, 435, 440, 453, 455, 461, 476, 484, 495, 500, 508, 511, 567, 568, 577, 591, 595, 601, 607, 635, 638, 692, 694, 721], "ζ = 1/2": [86, 90, 92, 97, 122, 124, 147, 148, 148, 169, 171, 174, 178, 190, 198, 209, 210, 216, 238, 245, 255, 260, 264, 268, 271, 272, 275, 278, 285, 295, 299, 302, 310, 311, 314, 320, 323, 329, 330, 335, 337, 343, 349, 354, 360, 361, 363, 370, 377, 380, 388, 396, 404, 406, 411, 418, 424, 432, 435, 439, 456, 458, 471, 482, 493, 494, 502, 503, 512, 573, 574, 580, 586, 593, 602, 606, 615, 618, 700, 706, 715]}, "(ζ, ζ, 0)": {"ζ = 0": [0, 0, 0, 126, 128, 151, 151, 161, 162, 170, 171, 171, 175, 175, 188, 195, 197, 204, 230, 253, 254, 254, 262, 266, 278, 281, 287, 287, 301, 304, 305, 307, 310, 313, 318, 324, 324, 325, 336, 341, 352, 352, 358, 358, 360, 365, 368, 368, 371, 371, 380, 381, 392, 411, 415, 419, 424, 424, 425, 440, 444, 450, 464, 466, 490, 496, 496, 503, 514, 562, 565, 575, 591, 596, 604, 611, 657, 658, 679, 679, 723], "ζ = 1/3*": [92, 95, 95, 104, 110, 110, 159, 159, 163, 164, 166, 166, 190, 190, 190, 203, 205, 205, 248, 248, 255, 260, 266, 266, 268, 270, 275, 275, 291, 301, 301, 302, 302, 314, 314, 317, 328, 329, 329, 338, 342, 342, 342, 346, 346, 363, 363, 381, 383, 383, 386, 399, 402, 402, 411, 411, 426, 426, 430, 440, 464, 470, 470, 489, 489, 492, 505, 505, 509, 576, 579, 579, 581, 597, 597, 604, 611, 611, 702, 711, 711], "ζ = 1/2": [86, 90, 92, 97, 122, 124, 147, 148, 148, 169, 171, 174, 178, 190, 198, 209, 210, 216, 238, 245, 255, 260, 264, 268, 271, 272, 275, 278, 285, 295, 299, 302, 310, 311, 314, 320, 323, 329, 330, 335, 337, 343, 349, 354, 360, 361, 363, 370, 377, 380, 388, 396, 404, 406, 411, 418, 424, 432, 435, 439, 456, 458, 471, 482, 493, 494, 502, 503, 512, 573, 574, 580, 586, 593, 602, 606, 615, 618, 700, 706, 715]}, "(0, 0, ζ)": {"ζ = 0": [0, 0, 0, 126, 128, 151, 151, 161, 161, 170, 171, 171, 175, 175, 188, 195, 195, 218, 233, 253, 254, 254, 262, 262, 278, 278, 287, 287, 302, 304, 304, 305, 310, 310, 324, 324, 324, 335, 336, 336, 352, 352, 357, 358, 358, 365, 366, 368, 368, 371, 381, 381, 392, 398, 415, 415, 424, 424, 437, 444, 444, 452, 464, 466, 466, 496, 496, 503, 503, 562, 575, 587, 591, 591, 604, 607, 658, 658, 679, 679, 724], "ζ = 1/4*": [72, 76, 110, 140, 144, 146, 156, 157, 158, 159, 159, 171, 182, 188, 188, 202, 208, 212, 236, 237, 238, 239, 243, 251, 263, 266, 274, 289, 290, 293, 300, 303, 312, 320, 320, 321, 321, 323, 334, 339, 344, 346, 349, 350, 353, 360, 365, 373, 384, 391, 393, 397, 403, 411, 420, 425, 431, 438, 439, 444, 445, 448, 461, 461, 479, 484, 491, 495, 521, 567, 575, 592, 592, 596, 600, 623, 639, 640, 658, 659, 714], "ζ = 1/2": [124, 124, 136, 136, 139, 154, 157, 157, 159, 168, 168, 174, 187, 187, 202, 202, 210, 212, 212, 214, 219, 219, 247, 247, 255, 268, 271, 283, 283, 298, 298, 298, 304, 309, 309, 319, 326, 326, 328, 331, 331, 345, 346, 346, 356, 357, 357, 388, 388, 394, 406, 406, 410, 410, 428, 428, 437, 443, 444, 444, 451, 460, 460, 467, 467, 490, 490, 514, 514, 572, 581, 584, 598, 598, 599, 622, 622, 630, 630, 655, 695]}}, "density_of_states": {"bin_width_cm-1": 40, "percent_of_modes": [0, 1, 2, 7, 9, 6, 8, 10, 12, 8, 8, 6, 7, 0, 6, 5, 2, 2, 0]}, "mean_frequency_cm-1": 355, "mean_frequency_by_element_cm-1": {"Li": 362, "Mg": 333, "Al": 468, "F": 338}, "debye_temperature_of_the_mean_frequency_K": 680, "widest_gap_cm-1": 39, "branch_groups": [{"branches": 69, "range_cm-1": [0, 523], "kinetic_energy_percent": {"F": 69, "Li": 12, "Mg": 12}}, {"branches": 12, "range_cm-1": [562, 724], "kinetic_energy_percent": {"F": 52, "Al": 41}}], "zero_point_energy_meV_per_atom": 65.9, "vibrational_free_energy_meV_per_atom": {"50 K": 66, "100 K": 65, "200 K": 58, "298 K": 44, "600 K": -36, "1000 K": -199}, "vibrational_entropy_J_per_K_mol_atoms": {"50 K": 0.5, "100 K": 3.1, "200 K": 10.5, "298 K": 17.4, "600 K": 32.5, "1000 K": 44.7}, "isochoric_heat_capacity_J_per_K_mol_atoms": {"50 K": 1.6, "100 K": 6.5, "200 K": 15.1, "298 K": 19.3, "600 K": 23.3, "1000 K": 24.3}, "isochoric_specific_heat_at_298_K_J_per_g_K": 1.01, "mean_on_site_force_constant_N_per_m": {"Li": 57, "Mg": 181, "Al": 413, "F": 152}, "rms_displacement_along_one_axis_at_298_K_Å": {"Li": 0.114, "Mg": 0.078, "Al": 0.072, "F": 0.09}, "rms_displacement_along_one_axis_at_0_K_Å": {"Li": 0.086, "Mg": 0.05, "Al": 0.044, "F": 0.058}, "rms_displacement_by_axis_at_298_K_Å": {"Li": {"c": 0.118, "perpendicular to c": 0.111}, "Mg": {"c": 0.077, "perpendicular to c": 0.078}, "Al": {"c": 0.075, "perpendicular to c": 0.07}, "F": {"c": 0.092, "perpendicular to c": 0.088}}}, "ground_state": {"method": "r²SCAN", "program": "dft", "energy_above_hull_meV_per_atom": 0, "magnetic_order": "none"}, "notes_on_the_results": {"notes": ["The zone's boundary is listed only where a wave doubles the cell. The softest mode there has 69% of its kinetic energy on F, 16% on Al and 12% on Mg. F moves furthest."]}, "run_times": {"this_property": ["r²SCAN single point (27 atoms, 72 k-points): 12 s on 4 vCPUs (AMD EPYC).", "r²SCAN single point, 127 runs: from 7 s (27 atoms, 72 k-points) to 35 s (54 atoms, 36 k-points) on 16 vCPUs, summing to 42 min.", "r²SCAN DFPT permittivity and Born charges with their ground state (27 atoms, 36 k-points, further k-points of its own for the field's response): 14 s on 16 vCPUs (AMD EPYC).", "phonopy, phonon spectrum and thermal properties from given force constants (27 atoms): 10 s on 4 vCPUs (AMD EPYC).", "phonopy, phonon density of states from given force constants (27 atoms): 5 s on 4 vCPUs (AMD EPYC).", "phonopy, phonon dispersion from given force constants (27 atoms): 2 s on 4 vCPUs (AMD EPYC).", "Together these used 11 vCPU-hours."]}}